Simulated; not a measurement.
{"what": "Modifying a surface, as before an etch: added HF, on fluorinated bixbyite In₂O₃(111), with 3.4 bridging F per nm²", "coverage": "1 HF molecule in the cell, which is 0.6 per nm², or 1 for each (1×1) cell of the unreconstructed face", "series": "The coverage changes, through 1, 2, 4, 6 and 8 in the cell.", "method": "Plane-wave PAW DFT in our DFT code, with a smooth cutoff centred on 570 eV, a Γ-centred 2×2 mesh, a dipole correction, and Gaussian smearing of 0.02 eV, extrapolated to zero. Slabs and gases were relaxed in r²SCAN+rVV10. RPBE, rev-vdW-DF2 and HSE06 are single points on the r²SCAN+rVV10 structures and lattice, and of those only rev-vdW-DF2 has dispersion. The cell keeps the untreated lattice, so a modified layer can be strained. Energies have no zero-point, thermal or spin–orbit terms, and none is a barrier. Each slab's energy had a search for lower electronic states, spin-polarised ones included (a lighter one in HSE06). Each gas is the lowest of a few shapes, in each functional's own lowest spin, which needn't be the measured ground state.", "starting_surface": "In₄₈F₁₂O₆₆, over 177.7 Å². The slab was cut from the bulk crystal, with 3 trilayers, of which the lowest is held. Some of the top layer's O were each exchanged for two F, at places that were sought with the learned potential PET-MAD and ranked in r²SCAN+rVV10. Its back has the same ending, which is held too.", "search": "Basin hopping with short anneals, on the learned potentials PET-MAD-XS and PET-MAD-S (1.6), which have no spin, tried 5,255 structures, with the added atoms on the surface, in its bonds and beneath it. The surface's own atoms could move, but none was added or lost. A structure didn't count if a molecule had come off (but for a hydride that hydrogen bonds hold), if two like added atoms had bonded, if one lay among the held atoms, or if it stood over 6 Å above the starting top. DFT calculated 16 of them and relaxed 16, with PET-MAD-S choosing the optimiser's steps. The lowest in this cell needn't be the real surface's form, nor one that it can reach.", "known_errors": "This surface's values haven't been checked against measurements. On elemental metals, r²SCAN+rVV10 overbound 14 measured adatoms by a mean 12% of their bonds (0.41 eV), and RPBE erred by 5%. Against nine measured enthalpies of reactions among main-group gases, the bare electronic energies were off by a mean 2% (0.16 eV) in r²SCAN+rVV10, 8% in RPBE, 5% in rev-vdW-DF2 and 2% in HSE06. Against four of tungsten's fluorides, which also lack spin–orbit coupling, r²SCAN+rVV10 overbound by a mean 7% (0.9 eV). Removal energies haven't been checked against measurements, and aren't etch rates. They can jump by several eV between coverages, with how well the hole heals. Of about 1,600 whose remaining atoms another calculation also reached, a fifth were over 10% lower with the rest in its lowest known form. RPBE's removal energies can be far below the others'. In one test each on Si, TiN and HfO₂, relaxing the slabs in RPBE at its own volume raised them by 1, 5 and 19% (up to 0.65 eV), which closed under a fifth of that difference. A second search, twice as hard and from another seed, ended over 0.05 eV a cell above or below the first in 3 of 78 plain overlayers, and in 33 of 76 rebuilt layers. Those 33 differed by a median 3% of the mean reaction energy (0.04 eV), and four by over 10%. On the same structures and one k-point, VASP differed from our DFT code by a mean 0.7% in both 173 reaction energies (0.01 eV) and 100 removal energies (0.03 eV).", "lowest_structure_in_r²SCAN+rVV10": "The added atoms lie on the surface, and break none of its back bonds. Still whole: 0 of the 1 HF.", "reaction_energies_eV (negative is downhill)": [{"reaction": "HF(g) → HF(surface, split or whole)", "mean_from_the_starting_surface": {"r²SCAN+rVV10": -1.34, "RPBE": -0.67, "rev-vdW-DF2": -1.07, "HSE06": -0.99}, "methods_on_its_sign": "they agree"}], "taking_off_an_atom": {"about": "The energy to take one atom of the surface into the gas, alone or with ligands from within 5 Å. PET-MAD-S ranked up to 12 unlike atoms that have enough within that reach, mostly with only their own and the nearest others, and DFT relaxed what the easiest of those left behind. That had no further search, so each value is an upper bound on its reaction's energy in this cell. A lone atom was taken from a modified site. Bonds and moves are net changes, since a like atom can drop into the hole. Only these products were tried.", "from_this_surface": [{"leaves_as": "InF₃(g)", "its_unpaired_electrons_in_r²SCAN+rVV10": 0, "energy_eV": {"r²SCAN+rVV10": 6.85, "RPBE": 4.44, "rev-vdW-DF2": 5.89, "HSE06": 5.55}, "methods_on_the_sign": "they agree", "bonds_cut": {"In–O": 5, "In–F": 6}, "net_bonds_gained_by_the_rest": {"In–O": -1}, "its_ligands": "It had 1 of its 3 ligands, and took 2 from other atoms.", "atoms_tried": 10, "largest_move_of_the_rest_Å": 1.45}]}, "the_modified_layer": {"about": "All in r²SCAN+rVV10, as means over each group. For the surface's own atoms, two numbers are the values before and after the modification. Bonds are judged by distance. A back bond joins two of the starting surface's atoms, other than H and terminal groups, and counts as broken once it's 25% longer or another atom has gone into it. ICOHP (more negative for a stronger covalent bond, and not a bond energy) and the bond order ICOBI come from our DFT code's own, still provisional projection, and compare only between bonds of the same elements. Bader's charges are left out where their basins are in doubt. Löwdin's depend on the projection, and show only trends. The starting surface already has atoms like the added ones, so which count as added, here and in the structure, goes only by matching their places, and differs from the net change. That also counts any contact that has only slipped across our limit for a bond, with hardly a move.", "added_atoms": [{"atoms": "1 F, bonded to 3 In", "height_over_those_Å": 1.13, "Bader_charge_e": -0.79, "Löwdin_charge_e": -0.52, "F–In": {"length_Å": 2.371, "ICOHP_eV": -2.07, "ICOBI": 0.23}}, {"atoms": "1 H, bonded to 1 O", "height_over_those_Å": 0.92, "Bader_charge_e": 0.59, "Löwdin_charge_e": 0.42, "H–O": {"length_Å": 0.967, "ICOHP_eV": -9.34, "ICOBI": 0.82}}], "net_change_in_the_count_of_F_atoms, by_their_bonds_to_atoms_other_than_H": {"F with 2": 1}, "lowest_and_highest_added_atom_over_the_starting_top_Å": [-0.46, 0.46], "mean_distance_to_the_nearest_like_added_atom_Å": {"H": 14.32, "F": 14.32}, "the_surface's_atoms": [{"atoms": "3 In, bonded to 1 F of the added atoms", "rise_Å": 0.08, "Bader_charge_e": [1.9, 1.95], "change_of_Löwdin_charge_e": 0.03, "back_bonds_an_atom": {"before": 5.0, "kept": 5.0}, "kept_back_bonds": {"to": "O", "length_Å": [2.159, 2.21], "ICOHP_eV": [-3.72, -3.36], "ICOBI": [0.471, 0.424]}}, {"atoms": "1 O, bonded to 1 H of the added atoms", "rise_Å": 0.17, "Bader_charge_e": [-1.24, -1.24], "change_of_Löwdin_charge_e": 0.07, "back_bonds_an_atom": {"before": 3.0, "kept": 3.0}, "kept_back_bonds": {"to": "In", "length_Å": [2.128, 2.323], "ICOHP_eV": [-4.26, -2.58], "ICOBI": [0.548, 0.322]}}], "broken_back_bonds_in_the_cell": 0}, "levels_eV": {"about": "The edges are the highest filled and lowest empty levels on the mesh, from the vacuum over the top face. The whole slab's are often states of its untreated back. They are a thin slab's, which may be surface states, and aren't the bulk's ionisation energy or electron affinity.", "edges": {"r²SCAN+rVV10": {"before": {"whole_slab": [-7.25, -5.48]}, "after": {"whole_slab": [-7.09, -5.34]}}, "HSE06": {"before": {"whole_slab": [-7.94, -5.2]}, "after": {"whole_slab": [-7.78, -5.07]}}}, "rise_of_the_vacuum_level_over_the_held_atoms'_potential": {"r²SCAN+rVV10": -0.16, "RPBE": -0.15, "rev-vdW-DF2": -0.15, "HSE06": -0.16}}, "other_structures": {"others_that_r²SCAN+rVV10_relaxed_to_within_0.01_to_0.2_eV_a_cell": 7, "some_with_other_sites_or_bonds (which needn't be the next lowest)": [{"r²SCAN+rVV10_energy_above_this_one_eV_a_cell": 0.13, "added_atoms": "1 F bonded to 1 In; 1 H bonded to 1 O. Broken bonds of the surface's own: 1. New ones: 1."}, {"r²SCAN+rVV10_energy_above_this_one_eV_a_cell": 0.13, "added_atoms": "1 F bonded to 2 In; 1 H bonded to 1 O. Broken bonds of the surface's own: 0."}]}, "structure": {"about": "Relaxed in r²SCAN+rVV10, in Cartesian Å, and without its 71 deepest atoms.", "cell": [[14.324, 0.0, 0.0], [-7.162, 12.405, 0.0], [0.0, 0.0, 28.0]], "added": ["H 6.54 8.22 11.10", "F 0.00 8.27 10.18"], "others": ["F -4.25 8.12 10.69", "F 2.28 4.71 10.66", "F 1.98 12.02 10.66", "F -5.66 11.29 10.41", "F 0.11 1.84 10.35", "F 5.49 11.43 10.32", "O 6.83 8.25 10.18", "O 3.70 1.81 10.00", "O 10.94 2.28 10.00", "O 9.00 5.03 9.90", "O 5.49 5.23 9.89", "O 7.08 2.14 9.87", "O -1.71 11.59 9.77", "O -1.99 5.11 9.76", "O 3.77 8.13 9.75", "In 1.91 2.90 9.45", "In 5.25 3.15 9.45", "In 9.00 2.94 9.44", "In 8.83 9.34 9.43", "In 10.86 0.20 9.43", "In 7.31 6.16 9.41", "In 10.63 6.34 9.32", "In 7.36 0.05 9.31", "In 3.52 6.02 9.30", "In 7.18 12.37 9.18", "In -1.66 3.11 9.12", "In -3.56 12.34 9.07", "In -0.36 6.22 9.06", "In -1.57 9.62 9.05", "In 5.25 9.46 9.04", "In 1.97 8.98 9.04", "O -2.07 7.63 8.70", "O 1.59 6.83 8.69", "O 0.47 10.37 8.68", "O 0.28 3.93 8.55", "O -3.83 10.24 8.54", "O 8.87 7.49 8.52", "O 3.57 10.68 8.51", "O 3.36 4.04 8.46", "O 9.16 0.89 8.45", "O 7.15 10.37 8.36", "O 1.69 0.89 8.32", "O 12.69 0.94 8.32", "O 8.88 3.35 7.38", "O 5.62 3.05 7.37", "O 6.99 6.02 7.36", "O 10.76 5.93 7.13", "O 3.80 6.39 7.11", "O 6.89 0.11 7.11", "O -1.93 3.40 6.95", "O 5.17 9.04 6.93", "O -3.24 12.38 6.92", "O -0.32 6.26 6.83", "O -1.57 9.54 6.81", "O 1.89 9.00 6.80"]}, "run_times": ["r²SCAN+rVV10 relaxation of the starting surface in our DFT code, with other functionals' single points (126 atoms): 1,311 s on 16 vCPUs (AMD EPYC).", "r²SCAN+rVV10 relaxations of a gas in our DFT code, with other functionals' single points, 2 runs (2 to 4 atoms): 164 to 1,851 s each on 8 vCPUs (AMD EPYC, Intel Xeon).", "relaxations with the treatment undone, on the learned potential PET-MAD-S (1.6): 42 s on 16 vCPUs (Intel Xeon).", "HSE06 single points in our DFT code, from r²SCAN+rVV10's states, 2 runs (126 to 128 atoms): 50 to 81 s each on one H200.", "basin hopping on the learned potentials PET-MAD-XS and PET-MAD-S (1.6), 2 runs (128 atoms): 1,464 to 1,554 s each on 16 vCPUs (AMD EPYC, Intel Xeon).", "r²SCAN+rVV10 relaxations of a coverage's candidates in our DFT code, with other functionals' single points (128 atoms): 5,879 s on 16 vCPUs (AMD EPYC).", "r²SCAN+rVV10 relaxations of the surfaces that products leave behind, in our DFT code, with other functionals' single points (124 atoms): 1,201 s on 16 vCPUs (Intel Xeon)."]}